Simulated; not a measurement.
{"what": "the Si 2p XPS line, atom by atom", "series": ["the Si 2p line in this stack, by the atom's bonds and depth, with typical atoms of the commonest and the most unlike bondings", "the Si 2p line of a film, from that of the amorphous Si₃N₄ beside it, by the film", "the Si 2p line of Si in each bonding at an interface, from that of the amorphous Si₃N₄ there, by the stack"], "stack": "SiO₂ on Si₃N₄ (model 2)", "model": "The clean cell has 264 atoms and is 11.3 × 11.3 Å in the plane. It repeats 14 Å of amorphous Si₃N₄ and 12 Å of amorphous SiO₂, with no vacuum. The two glasses are one small, fully bonded network, of about 2.8 g/cm³ in the nitride and 2.3 in the oxide. 11% of the nitride's atoms are H, which its band edges and permittivity leave out. The cell is one of 48 networks that were annealed by switching bonds under a model of springs, with 17 H atoms on chosen sorts of site. The learned potential PET-MAD relaxed the lowest, and r²SCAN chose among eight for a low energy, a clean gap and a usual density. The cell was aged until 47 anneals and pushes with PET-MAD proposed nothing that r²SCAN put 0.01 eV lower. r²SCAN then relaxed its atoms and its period. A real interface has many local structures, and this is only one.", "method": "XPS binding energies by ΔSCF in VASP 6.6.1, with plane waves to 420 eV and PAW potentials, in the screened hybrid HSE06, the meta-GGA r²SCAN and the GGA PBEsol, each self-consistent. A binding energy is the total energy with one core electron taken from one atom, less the ground state's, with the atoms held. The valence electrons relax about the hole. The hole is spherical and has no spin, and the other core electrons are frozen, so there are no multiplets, spin–orbit splittings, satellites or widths. The structures were relaxed beforehand in our DFT code's HSE06. The runs have the one k-point (¼, ¼, ¼). The electron leaves the cell, and the hole's periodic images are removed by this study's own solution of Komsa and Pasquarello's model, with the layers' calculated optical permittivities. That leaves a lone hole at its nearest interface, with the thick layer on each side going on for ever, and with any layer of under 8.5 Å between them as it is. No layer has free carriers. The PAW files are H, N, O and Si_GW. VASP's warning from BRMIX comes once, as a charged cell's run starts from neutral atoms' densities, and is harmless there. Where mixing didn't settle, a run went on by direct minimisation, and any error from FEXCP is that first try's.", "known_errors": "Against measurements, this study's HSE06 values (r²SCAN's at metals) were off on average by 0.32 eV (28.4%) in 55 shifts of atoms at interfaces or defects (with the right sign in 50 of the 51 of 0.3 eV or more), 0.33 eV (12.1%) in 16 shifts between layers (with the right sign in 16 of the 16 of 0.3 eV or more) and 0.42 eV (42% of a typical shift of 1 eV) in 38 lines counted from another element's or from a metal's Fermi level. Our marks are 25% with nine right signs in ten for each of the first two groups, and 0.5 eV for the third. By those, the first misses. Without GeO₂'s values, whose miss led us to change Ge's PAW file, the first group was 0.29 eV (26.6%) off, and the first misses. 49 more measured values have no calculated one. A measured peak's assignment to a bonding is itself often inferred, and some were measured on another shell, as Ga's and Ge's 3d. Of the shifts in the first two groups, Si's 36 were 0.20 eV (10.8%) off. As a test of the frozen core, HSE06's shifts between gas molecules were set against all-electron ΔSCF in PySCF: Si 2p was, on average over 5 shifts, 0.26 eV (12%) too large. In r²SCAN, a cell of twice the area moved six shifts in three clean stacks by up to 0.04 eV (4% of a shift of 1 eV), and a 4 × 4 mesh of k-points by up to 0.01. A shift between two layers includes this model's interface dipole. Its error can only be judged from the band offsets, which have the functional's own error too. In our DFT code's HSE06 its barrier for holes from amorphous Si₃N₄ into amorphous SiO₂, as a mean over its interfaces, is 0.03 eV (1%) over one laboratory's measurement.", "conventions": "A shift is positive where the binding energy is higher, and counts from a layer's mean line in the clean stack: Si 2p from that of the amorphous Si₃N₄. A mean line is that of the layer's regular inner atoms, with their mean initial state and the mean screening of up to three of them. A shift's initial-state part is that of the core's Kohn–Sham level in the ground state, and its final-state part is the rest, which comes from how the hole is screened. Each binding energy is calculated as a difference from the same line in a gas, and put on an absolute scale by the measured Si 2p at 107.3 eV in SiH₄ (as given in Ozaki, arXiv:1607.05544, 2016). A shift uses no measured value. The valence edge of amorphous Si₃N₄ is its bulk's, at the layer's middle in the clean stack, in each functional's own bands, and a crystal's includes spin–orbit coupling. Its distance from this cell's last filled level is our DFT code's, with r²SCAN's for PBEsol. A measurement from the Fermi level is higher by that level's height over the edge. An IAO charge is an atom's charge in our DFT code's intrinsic atomic orbitals, in HSE06, without the hole. Atoms keep their numbers in the clean stack. A depth counts from the plane that divides two layers, which an interface's own atoms can lie on either side of. Both interfaces are Si₃N₄ under SiO₂.", "mean_lines": [{"line": "Si 2p", "layer": "amorphous Si₃N₄", "inner_atoms": 33, "of_which_a_hole_counts_in_the_mean": 3, "shift_eV": "the zero", "Si 2p binding energy from the valence edge of amorphous Si₃N₄, eV": {"HSE06": 100.48, "r²SCAN": 101.05, "PBEsol": 101.17}, "standard_deviation_of_their_initial_state_shifts_in_PBEsol_eV": 0.27, "slope_of_the_layer's_initial_state_shifts_along_z_in_PBEsol_eV_per_nm": 0.07, "part of the line that is screening by the other layers, in the continuum model, eV": 0.05}, {"line": "Si 2p", "layer": "amorphous SiO₂", "inner_atoms": 17, "of_which_a_hole_counts_in_the_mean": 3, "shift_eV": {"HSE06": 1.93, "r²SCAN": 1.95, "PBEsol": 1.85}, "Si 2p binding energy from the valence edge of amorphous Si₃N₄, eV": {"HSE06": 102.41, "r²SCAN": 103.0, "PBEsol": 103.02}, "standard_deviation_of_their_initial_state_shifts_in_PBEsol_eV": 0.23, "slope_of_the_layer's_initial_state_shifts_along_z_in_PBEsol_eV_per_nm": -0.15, "part of the line that is screening by the other layers, in the continuum model, eV": -0.1}], "atoms_with_a_hole": [{"atom": "Si151", "place": "6.4 Å into the amorphous Si₃N₄ from interface 1", "bonds_angstrom": {"N51": 1.688, "N20": 1.731, "N4": 1.751, "N58": 1.781}, "iao_charge": 1.49, "Si 2p shift, eV": {"HSE06": 0.28, "r²SCAN": 0.28, "PBEsol": 0.27}, "parts_of_PBEsol's_shift_eV": {"initial_state": 0.28, "final_state": -0.01}}, {"atom": "Si96", "place": "5.6 Å into the amorphous Si₃N₄ from interface 1", "bonds_angstrom": {"H97": 1.434, "N37": 1.686, "N84": 1.688, "N29": 1.725}, "iao_charge": 1.33, "Si 2p shift, eV": {"HSE06": -0.74, "r²SCAN": -0.74, "PBEsol": -0.7}, "parts_of_PBEsol's_shift_eV": {"initial_state": -0.79, "final_state": 0.09}}, {"atom": "Si102", "place": "5.1 Å into the amorphous Si₃N₄ from interface 1", "bonds_angstrom": {"N41": 1.711, "N26": 1.721, "N59": 1.765, "N48": 1.784}, "iao_charge": 1.47, "Si 2p shift, eV": {"HSE06": -0.03, "r²SCAN": -0.03, "PBEsol": -0.02}, "parts_of_PBEsol's_shift_eV": {"initial_state": 0.0, "final_state": -0.02}}, {"atom": "Si134", "place": "1.7 Å into the amorphous Si₃N₄ from interface 1", "bonds_angstrom": {"N30": 1.673, "N31": 1.693, "N40": 1.718, "N65": 1.722}, "iao_charge": 1.5, "Si 2p shift, eV": {"HSE06": -0.16, "r²SCAN": -0.14, "PBEsol": -0.11}, "parts_of_PBEsol's_shift_eV": {"initial_state": -0.24, "final_state": 0.13}}, {"atom": "Si107", "place": "1.1 Å into the amorphous Si₃N₄ from interface 1", "bonds_angstrom": {"O220": 1.604, "N3": 1.71, "N39": 1.724, "N47": 1.757}, "iao_charge": 1.55, "Si 2p shift, eV": {"HSE06": 0.23, "r²SCAN": 0.24, "PBEsol": 0.24}, "parts_of_PBEsol's_shift_eV": {"initial_state": 0.01, "final_state": 0.23}}, {"atom": "Si187", "place": "0.3 Å into the amorphous Si₃N₄ from interface 1", "bonds_angstrom": {"O210": 1.612, "O196": 1.618, "O213": 1.63, "O225": 1.644}, "iao_charge": 1.81, "Si 2p shift, eV": {"HSE06": 1.64, "r²SCAN": 1.66, "PBEsol": 1.56}, "parts_of_PBEsol's_shift_eV": {"initial_state": 0.81, "final_state": 0.75}}, {"atom": "Si169", "place": "0.4 Å into the amorphous SiO₂ from interface 1", "bonds_angstrom": {"O243": 1.612, "O259": 1.647, "N43": 1.723, "N64": 1.759}, "iao_charge": 1.67, "Si 2p shift, eV": {"HSE06": 1.02, "r²SCAN": 1.03, "PBEsol": 0.97}, "parts_of_PBEsol's_shift_eV": {"initial_state": 0.51, "final_state": 0.46}}, {"atom": "Si145", "place": "5.5 Å into the amorphous SiO₂ from interface 1", "bonds_angstrom": {"O238": 1.622, "O208": 1.628, "O261": 1.639, "O258": 1.643}, "iao_charge": 1.85, "Si 2p shift, eV": {"HSE06": 2.12, "r²SCAN": 2.15, "PBEsol": 2.05}, "parts_of_PBEsol's_shift_eV": {"initial_state": 1.05, "final_state": 1.0}}, {"atom": "Si155", "place": "5.1 Å into the amorphous SiO₂ from interface 2", "bonds_angstrom": {"O238": 1.601, "O223": 1.617, "O201": 1.626, "O231": 1.64}, "iao_charge": 1.81, "Si 2p shift, eV": {"HSE06": 1.72, "r²SCAN": 1.75, "PBEsol": 1.64}, "parts_of_PBEsol's_shift_eV": {"initial_state": 0.67, "final_state": 0.97}}, {"atom": "Si111", "place": "5.0 Å into the amorphous SiO₂ from interface 2", "bonds_angstrom": {"O206": 1.607, "O257": 1.608, "O247": 1.623, "O244": 1.653}, "iao_charge": 1.84, "Si 2p shift, eV": {"HSE06": 1.87, "r²SCAN": 1.9, "PBEsol": 1.79}, "parts_of_PBEsol's_shift_eV": {"initial_state": 0.83, "final_state": 0.96}}, {"atom": "Si165", "place": "0.8 Å into the amorphous SiO₂ from interface 2", "bonds_angstrom": {"O248": 1.608, "O234": 1.631, "O217": 1.644, "N35": 1.734}, "iao_charge": 1.75, "Si 2p shift, eV": {"HSE06": 1.29, "r²SCAN": 1.31, "PBEsol": 1.22}, "parts_of_PBEsol's_shift_eV": {"initial_state": 0.64, "final_state": 0.58}}, {"atom": "Si127", "place": "0.9 Å into the amorphous Si₃N₄ from interface 2", "bonds_angstrom": {"O224": 1.636, "N42": 1.741, "N13": 1.787, "N61": 1.806}, "iao_charge": 1.56, "Si 2p shift, eV": {"HSE06": 1.01, "r²SCAN": 1.01, "PBEsol": 0.95}, "parts_of_PBEsol's_shift_eV": {"initial_state": 0.81, "final_state": 0.14}}, {"atom": "Si98", "place": "2.4 Å into the amorphous Si₃N₄ from interface 2", "bonds_angstrom": {"H99": 1.474, "N19": 1.756, "N13": 1.783, "N34": 1.793}, "iao_charge": 1.25, "Si 2p shift, eV": {"HSE06": 0.31, "r²SCAN": 0.3, "PBEsol": 0.29}, "parts_of_PBEsol's_shift_eV": {"initial_state": 0.2, "final_state": 0.09}}, {"atom": "Si108", "place": "5.5 Å into the amorphous Si₃N₄ from interface 2", "bonds_angstrom": {"N24": 1.682, "N74": 1.737, "N2": 1.744, "N63": 1.762}, "iao_charge": 1.51, "Si 2p shift, eV": {"HSE06": -0.25, "r²SCAN": -0.26, "PBEsol": -0.26}, "parts_of_PBEsol's_shift_eV": {"initial_state": -0.3, "final_state": 0.04}}], "agreement_of_the_functionals_on_those_shifts": {"margin": 0.1, "all methods": {"on_each_atom's_sign": {"agree": 13, "disagree": 0, "too_close_to_tell": 1}, "on_each_pair's_order": {"agree": 84, "disagree": 0, "too_close_to_tell": 7}}, "r²SCAN against HSE06": {"on_each_atom's_sign": {"agree": 13, "disagree": 0, "too_close_to_tell": 1}, "on_each_pair's_order": {"agree": 85, "disagree": 0, "too_close_to_tell": 6}, "mean_difference": 0.0107, "mean_absolute_difference_as_percent_of_the_mean_size": 1.5, "mean_absolute_difference_in_changes_between_atoms_as_percent_of_their_mean_size": 1.6}, "PBEsol against HSE06": {"on_each_atom's_sign": {"agree": 13, "disagree": 0, "too_close_to_tell": 1}, "on_each_pair's_order": {"agree": 84, "disagree": 0, "too_close_to_tell": 7}, "mean_difference": -0.03, "mean_absolute_difference_as_percent_of_the_mean_size": 5.1, "mean_absolute_difference_in_changes_between_atoms_as_percent_of_their_mean_size": 5.0}}, "PBEsol's initial-state shifts of all the Si atoms, with no hole": [{"layer": "amorphous Si₃N₄", "bonded_to": "three N and one H", "atoms": 3, "mean_eV": -0.22, "range_eV": [-0.79, 0.2]}, {"layer": "amorphous Si₃N₄", "bonded_to": "four N", "atoms": 44, "mean_eV": -0.02, "range_eV": [-0.62, 0.51]}, {"layer": "amorphous Si₃N₄", "bonded_to": "three N and one O", "atoms": 7, "mean_eV": 0.17, "range_eV": [-0.31, 0.81]}, {"layer": "amorphous Si₃N₄", "bonded_to": "two N and two O", "atoms": 8, "mean_eV": 0.34, "range_eV": [0.06, 0.58]}, {"layer": "amorphous SiO₂", "bonded_to": "three O and one N", "atoms": 7, "mean_eV": 0.61, "range_eV": [0.32, 1.22]}, {"layer": "amorphous SiO₂", "bonded_to": "four O", "atoms": 25, "mean_eV": 0.85, "range_eV": [0.45, 1.26]}], "median minutes for one hole on 32 CPUs, with each functional starting from the last one's orbitals": {"PBEsol": 2.7, "r²SCAN": 3.3, "HSE06": 14.1}, "run_times": ["single points of the ground state in VASP, in PBEsol, then r²SCAN, then HSE06 (264 atoms): 2,723 s on 32 vCPUs (AMD EPYC).", "single points with a core hole in VASP, in PBEsol, then r²SCAN, then HSE06, 14 runs (264 atoms): 951 to 2,114 s each on 32 vCPUs (AMD EPYC, Intel Xeon)."]}